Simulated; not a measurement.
{"formula": "ScFeNiSi2", "space_group": "I-4m2", "property": "magnetic ordering temperature, exchange couplings and magnons", "method": {"name": "r²SCAN linear response, with a classical Monte Carlo", "program": "The DFT code and UppASD 6.0.2"}, "notes": ["The spins are turned slightly, with all the electrons free to relax, and the energy is mapped on E = −Σ J e·e over pairs of unit vectors, so a positive J favours parallel spins.", "The model leaves out anisotropy, which can hold a collinear order against a small gain.", "The Curie–Weiss temperature is much rougher than an ordering temperature, and can have the wrong sign where couplings compete.", "A coupling's neighbours are the number of such pairs that an atom of its first site has, on average.", "The remaining notes are on the crystal's structure and ground state.", "r²SCAN puts the magnetic metals Cr, Fe and Co too low in energy beside many of their compounds, so one that has been made can seem unstable, most of all where that element is among its competing phases.", "r²SCAN can give a metal moments that are too large, or that the real one lacks, and can choose the wrong order."], "caution": "Some of these results are doubtful; see the notes after them.", "values": {"neel_temperature_K": null, "mean_field_temperature_K": null, "curie_weiss_temperature_K": -100, "model_keeps_the_order": false, "magnon_bandwidth_meV": null, "mean_spins_with_what_they_induce_μB": {"Fe": 1.48}, "chief_couplings": [{"pair": "Fe–Fe", "distance_Å": 3.84, "neighbours": 4, "spins": "opposed", "J_meV": -13.7}, {"pair": "Fe–Fe", "distance_Å": 5.42, "neighbours": 2, "spins": "parallel", "J_meV": 7.5}, {"pair": "Fe–Fe", "distance_Å": 5.42, "neighbours": 2, "spins": "parallel", "J_meV": 4.6}, {"pair": "Fe–Fe", "distance_Å": 5.46, "neighbours": 4, "spins": "opposed", "J_meV": 5.0}, {"pair": "Fe–Fe", "distance_Å": 5.46, "neighbours": 4, "spins": "parallel", "J_meV": 2.3}, {"pair": "Fe–Fe", "distance_Å": 7.67, "neighbours": 4, "spins": "parallel", "J_meV": -1.2}, {"pair": "Fe–Fe", "distance_Å": 7.69, "neighbours": 8, "spins": "parallel", "J_meV": -0.6}, {"pair": "Fe–Fe", "distance_Å": 7.69, "neighbours": 8, "spins": "opposed", "J_meV": -0.2}, {"pair": "Fe–Fe", "distance_Å": 8.58, "neighbours": 8, "spins": "opposed", "J_meV": -0.6}, {"pair": "Fe–Fe", "distance_Å": 10.85, "neighbours": 2, "spins": "parallel", "J_meV": -1.5}, {"pair": "Fe–Fe", "distance_Å": 10.85, "neighbours": 2, "spins": "parallel", "J_meV": 0.6}]}, "structure": {"cell": {"a": 3.836, "c": 9.466}, "sites": [["Sc", "2a", 0, 0, 0], ["Fe", "2c", 0, 0.5, 0.25], ["Ni", "2d", 0, 0.5, 0.75], ["Si", "4e", 0, 0, 0.3752]], "relaxed_in": "r²SCAN", "starting_structure": "a calculated one from the Alexandria database"}, "ground_state": {"method": "r²SCAN", "program": "dft", "energy_above_hull_meV_per_atom": 43, "magnetic_order": "antiferromagnetic"}, "notes_on_the_results": {"notes": ["In this calculation it is a metal.", "All of one atom's couplings add up to: Fe +75.1 meV. In such a sum each counts as positive where it favours this order. The model fades them out between 12 and 24 Å, and each sum is of the faded ones, though the chief couplings are given whole. Pairs that the crystal's symmetry relates have different couplings in this order, which no Heisenberg model on a rigid lattice would give. The couplings are therefore averaged, and then add up to: Fe +88.5 meV. In the model, parallel spins lie 57 meV per spin above this order, with the structure held.", "In the model this order is stable against every small turn, so no spiral, canting or other order lies lower. That is for the averaged couplings. With those that were calculated, a small turn lowers this order's energy markedly, so a canted state or another order may lie lower.", "In a classical Monte Carlo (UppASD) it orders at 256 K, against 342 K in mean field.", "Magnons, by UppASD's linear spin-wave theory without anisotropy: their band is 162 meV wide, and long waves travel at 53 km/s in the fastest direction. The long waves' speed in the slowest direction couldn't be settled. The higher magnons would be broadened by the electrons' spin flips.", "Since the couplings that were calculated leave this order far from stable, neither its ordering temperatures nor its magnons count as values.", "The response is on a k-mesh of 729 points, with a smearing of 0.1 eV.", "A metal's distant couplings converge slowly. In our test on 142 metals of up to 16 atoms, by the force theorem, a k-mesh 1.5 times as fine, with the couplings faded out by 36 Å, changed the mean-field temperature by a median 1%. It changed those stiffnesses and magnon speeds that we would give as values by a median 3%, and one in ten by over 14%, and it reversed the order's stability against small turns in 9 of the metals.", "The remaining notes are on the crystal's structure and ground state.", "In its magnetic order, a distortion strains the crystal by up to 0.2%, which is averaged out in the structure that is given."]}, "run_times": {"this_property": ["r²SCAN single point (10 atoms, 5×5×5 k-mesh, spin-polarised, light settings): 18 s on 4 vCPUs (AMD EPYC).", "r²SCAN single point with exchange couplings (10 atoms, 9×9×9 k-mesh, spin-polarised): 8.3 min on 16 vCPUs (Intel Xeon).", "UppASD, classical Heisenberg Monte Carlo temperature scan with the model's ground state and spin waves (2 spins and 820 couplings per cell, supercells of some thousands of spins): 5.8 min on 2 vCPUs (AMD EPYC).", "Together these used 2.4 vCPU-hours."]}}